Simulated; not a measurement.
{"formula": "MgCd4Te5", "space_group": "I-4m2", "property": "point defect", "of": {"defect": "N on Te's site", "site": ["Te", "4f", 0, 0.5, 0.0484]}, "method": {"name": "r²SCAN+rVV10 supercell at one k-point, searched from several starting structures in PBEsol, corrected for its size, and set against HSE06's band edges", "program": "VASP 6.6.1, with our DFT code for the band edges and the permittivity, and pydefect 0.10.1 for the correction", "known_error": "Twenty-four acceptors' levels were 0.26 eV from measured ones on average, and mostly too deep; formation energies were 0.5 eV off for Schottky and Frenkel pairs, nearly all in halides, and a like calculation of neutral oxygen vacancies was 0.8 eV off."}, "notes": ["Charges from +3 to −1 were calculated, in a supercell of 50 atoms whose images lie 10.3 Å apart. There, at one mean-value k-point, away from Γ, VASP relaxed 17 defect structures with PBEsol, and then, with r²SCAN+rVV10, the best at each charge that the defect held. A relaxation stops, often at its first step in the second functional, once it is predicted to gain under 4 meV more in the first or 8 meV in the second, and that gain is counted. One that runs out of steps may have up to 50 meV left. The size correction (after Kumagai and Oba) uses a static permittivity of 9.6 to 9.7 by axis. Of three sites it is on the one that is lowest at a charge of −1, by 0.75 and 0.75 eV in PBEsol. Its other charges were started only there, and on another site its levels may differ.", "N₂ is taken as no richer than at 1000 K and 1 bar, and all else is at 0 K.", "Only the nearest neighbours are listed, so longer bonds may be left out.", "The remaining notes are on the crystal's structure and ground state.", "The gap in r²SCAN+rVV10 is typically 20 to 30% too narrow, by our tests.", "With spin–orbit coupling a gap in r²SCAN+rVV10 is usually too narrow, so it needn't be nearer the real one than the gap without."], "caution": "Some of these results are doubtful; see the notes after them.", "structure": {"cell": {"a": 4.602, "c": 32.477}, "sites": [["Mg", "2a", 0, 0, 0], ["Cd", "4e", 0, 0, 0.1997], ["Cd", "4e", 0, 0, 0.4009], ["Te", "2c", 0, 0.5, 0.25], ["Te", "4f", 0, 0.5, 0.0484], ["Te", "4f", 0, 0.5, 0.6494]], "relaxed_in": "r²SCAN+rVV10", "starting_structure": "a calculated one, made by putting other elements into a structure from the Materials Project or the Crystallography Open Database and relaxing it with the learned potential PET-OMat"}, "values": {"host_band_gap_eV": 1.86, "stable_charges": [0, -1], "transition_levels": [{"charges": "0/-1", "above_valence_band_eV": 0.07, "below_conduction_band_eV": 1.79, "kind": "shallow acceptor"}], "formation_energy_with_fermi_level_at_valence_band_top_eV": {"+1": 3.36, "0": 2.99, "-1": 3.06}, "formation_energy_with_fermi_level_in_mid_gap_eV": 2.13, "growth_for_these_energies": {"favours_the_defect": "most", "chemical_potentials_from_elements_at_0_K_eV": {"N": -1.03, "Te": -1.03}, "in_equilibrium_with": ["elemental Cd", "N₂ gas at 1000 K and 1 bar", "solid CdTe from the Materials Project"]}}, "ground_state": {"method": "r²SCAN+rVV10", "program": "our DFT code", "energy_above_hull_meV_per_atom": 1, "magnetic_order": "none"}, "notes_on_the_results": {"notes": ["Aligned by the mean electrostatic potential, HSE06's valence-band top lies 0.23 eV below r²SCAN+rVV10's, and its conduction-band bottom 0.16 eV above r²SCAN+rVV10's, whose gap is 1.47 eV with the supercell's settings. These values leave out spin–orbit coupling, which narrows the ground state's gap by 0.25 eV. Unless it is said below, a deep level stays put while those edges move, so its depth changes by that edge's shift.", "The level (0/−1) is shallow: no deeper state of its hole was found by a search that began in PBEsol, and a hydrogen-like model with a calculated band mass of 0.52 free-electron masses binds it by roughly 0.075 eV. No positive state was found to be stable in the gap (though the crossing (+1/−1) lies only 0.15 eV inside the valence band).", "At a charge of −1, it has 2 Mg at 2.02 Å and 2 Cd at 2.21 Å, where Te had 2 Mg at 2.79 Å and 2 Cd at 2.83 Å, and 2 Mg atoms have moved 0.7 Å towards the defect's site.", "At a charge of +1 it or the atoms near it can rearrange, but the best such structure that was found misses being stable by 0.37 eV where it comes nearest: it has 2 Mg at 2.07 Å, 1 Te at 2.16 Å and 1 Cd at 2.28 Å, where Te had 2 Mg at 2.79 Å and 2 Cd at 2.83 Å (of which 1 Cd is now 4.93 Å away), and lies 1.4 Å off the site, and one Te atom has moved 1.2 Å towards the defect's site.", "These energies put the crystal 1 meV per atom above its competing phases of other formulas, which is within the functional's error, so it is taken as level with them, which narrows the chemical potentials' range or fixes them.", "With the Fermi level at the valence-band top, the formation energy is 3.76 eV at a charge of +2. By these runs that charge is never stable, and in a larger cell the defect may not keep it."]}, "run_times": {"this_property": ["Our DFT code, r²SCAN single point, 2 runs (10 atoms): 7 s (25 k-points) and 15 s (128 k-points) on 4 vCPUs (Intel Xeon Platinum 8488C).", "Our DFT code, r²SCAN single point with band energies, 3 runs (10 atoms): from 10 s (25 k-points, bands at 3 k-points) to 24 s (25 k-points, bands at 49 k-points) on 4 vCPUs, summing to 45 s.", "Our DFT code, HSE06 single point (10 atoms, 25 k-points): 37 s on 16 vCPUs (AMD EPYC).", "Our DFT code, r²SCAN DFPT Γ-point phonons, permittivity and Born charges with their ground state (10 atoms, 49 k-points, 200-point k-mesh for the density and further k-points of its own for the field's response): 3.2 min on 4 vCPUs (AMD EPYC 9R45).", "pydefect, finite-size charge corrections, 20 runs: 2 to 4 s each on 4 vCPUs, summing to 51 s.", "Its runs, timed or not, include those on the perfect crystal, and any on an element, but not those behind its hull of competing phases."]}}